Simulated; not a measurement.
{"formula": "Ba4Rh3NbO12", "space_group": "R-3m", "property": "dilute substitutional solute", "of": {"solute": "Ir"}, "method": {"name": "r²SCAN supercell, relaxed in a fixed cell and corrected for its strain", "program": "dft", "known_error": "In pure non-magnetic metals, plain r²SCAN missed 22 measured heats of solution by 0.13 eV on average and up to 0.5, 32 changes of volume by 0.6 Å³ and up to 3.8, with transition metals' the worst, and 18 bindings with a vacancy by 0.07 eV and up to 0.2, and all three heats at saturation were 0.3 to 0.7 eV too high; no compound was checked."}, "notes": ["An element's sites are numbered in the order in which the structure lists them."], "caution": "Some of these results are doubtful; see the notes after them.", "values": {"heat_of_solution_from_its_element_eV": null, "heat_of_solution_at_saturation_eV": null, "change_of_volume_Å3_per_solute_atom": null}, "structure": {"cell": {"a": 5.776, "c": 28.353}, "sites": [["Ba", "6c", 0, 0, 0.2137], ["Ba", "6c", 0, 0, 0.3709], ["Rh", "3a", 0, 0, 0], ["Rh", "6c", 0, 0, 0.087], ["Nb", "3b", 0, 0, 0.5], ["O", "18h", 0.1584, 0.8416, 0.9565], ["O", "18h", 0.1636, 0.8364, 0.5398]], "relaxed_in": "r²SCAN", "starting_structure": "a guess, made by putting other elements into another crystal's structure, and relaxing or resizing it with learned potentials"}, "ground_state": {"method": "r²SCAN", "program": "dft", "energy_above_hull_meV_per_atom": 0, "magnetic_order": "none"}, "notes_on_the_results": {"notes": ["One atom of Ir took the place of one of Rh or Nb or Ba or O in a supercell of 60 atoms that repeats every 10.0 Å, and the atoms were relaxed in the fixed cell. Each of seven unlike sites was calculated.", "With the Ir on Nb, a check fails. It changes the moments of atoms over 5.8 Å away by up to 0.5 μB, so the supercell has left the crystal's magnetic state. So the numbers below are only as calculated, and none counts as a value.", "Its heat of solution on Rh1 is −1.53 eV, counted from fcc Ir (space group Fm-3m), so dissolving it gives off heat. That is for the growth of the host that favours the solute most, with a chemical potential, counted from the element at 0 K, of −1.62 eV for Rh, in equilibrium with O₂ gas at 1000 K and 1 bar, solid Ba₆Nb₂O₁₁ (structure by analogy) and solid Ba₅Rh₂O₉ (structure by analogy). The heat would be −1.45 eV on Rh2, −0.92 eV on Nb, 3.71 eV on Ba2, 4.10 eV on Ba1, 4.65 eV on O1 and 4.83 eV on O2, in the growth that favours each. So those differences needn't be site preferences. The Ir prefers the site of Rh1 to that of Nb by 0.71 eV where the host is grown poorest in Rh, the site of Rh1 to that of Nb by 0.53 eV where it is poorest in Nb, and the site of Rh1 to that of Nb by 0.72 eV where it is poorest in Ba or O. At saturation the heat on Rh1 is −0.20 eV, with chemical potentials, counted from the elements at 0 K, of −0.76 eV for Ir and −1.05 eV for Rh, in equilibrium with solid Ba₄Ir₃NbO₁₂ (structure by analogy). That heat depends on how stable solid Ba₄Ir₃NbO₁₂ really is, for which only a predicted structure was used. With little or no cost even then, it may dissolve far beyond the dilute limit, or form a compound that isn't listed.", "With the Ir on Rh1, relaxing moves the nearest atoms: 6 O by under 0.01 Å. The Ir stays on the site, and as nearest neighbours has 6 O at 2.01 Å. By the cell's stress and the host's bulk modulus, each atom of Ir would swell the crystal by 1.9 Å³, or 14% of a mean atom's volume. The Ir has next to no moment.", "On Rh2 the Ir would change the volume by +2.2 Å³, has next to no moment, and has 6 O at 2.01 Å. On Ba2 it would change the volume by +15.1 Å³, ends 1.44 Å off the site, has a moment of 0.82 μB, and has 4 O at 1.99 Å. On Ba1 it would change the volume by +1.7 Å³, ends 0.95 Å off the site, has a moment of 0.20 μB, and has 5 O at 1.93 to 2.10 Å. On O1 it would change the volume by +11.1 Å³, ends 0.84 Å off the site, has next to no moment, and has 2 O at 2.16 Å and 2 Rh at 2.57 Å.", "With the Ir on O2, a check fails. It changes the moments of atoms over 5.0 Å away by up to 0.4 μB, so the supercell has left the crystal's magnetic state. That bears only on a much dearer site's figure.", "No site between the atoms was calculated. Each cell was relaxed again after the Ir had been pushed 0.3 Å off its place, so that no symmetry could hold it. That gained no more than 0.02 eV. A lower form may still have been missed. Zero-point motion and the entropy of vibrations are left out.", "The remaining notes are on the crystal's structure and ground state.", "The ground state's Fermi level lies about 0.3 eV below a gap of about 1.6 eV, with 2 holes between them for every 20 atoms."]}, "run_times": {"this_property": ["Choice of a supercell: 5 s on 16 vCPUs (Intel Xeon).", "r²SCAN single point, 17 runs: from 28 s (20 atoms, 576 k-points) to 17 min (60 atoms, 192 k-points, spin-polarised) on 16 vCPUs (Intel Xeon), summing to 80 min.", "r²SCAN relaxation in a fixed cell, 26 runs (60 atoms, 3×3×3 k-mesh): from 26 s (5 steps) to 6.1 min (spin-polarised, 7 steps) on 16 vCPUs (Intel Xeon), summing to 67 min.", "Together these used 39 vCPU-hours.", "Its runs, timed or not, include those on the perfect crystal, but not any shared ones behind its elements' energies and its competing phases."]}}